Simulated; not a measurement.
{"formula": "Zr2TiS6", "space_group": "C2/m", "property": "band gap", "method": {"name": "HSE06, without phonons or spin–orbit coupling, but for the values that name the coupling", "program": "dft", "known_error": "In our tests on 150 semiconductors to which it gave 1 to 4 eV, HSE06 missed the measured gap by 0.3 eV on average, and was up to about 1 eV too narrow in ionic ones."}, "notes": ["HSE06's band edges were sought on its k-mesh, at points where the ground state's bands lie at or near their edges, and where its own levels pointed to a narrower gap. So a place that symmetry doesn't fix is usually taken from those bands, and is only rough.", "Coordinates of k are in the reciprocal axes of the conventional cell."], "values": {"band_gap_eV": 1.3, "gap_type": "indirect", "valence_top_at": "near k = (0.17, 0, 0.17)", "conduction_bottom_at": "zone-boundary point k = (0, 0, 0.5)", "least_direct_gap_eV": 1.35, "least_direct_gap_at": "near k = (0.17, 0, 0.17)", "band_gap_with_spin_orbit_eV": 1.3}, "structure": {"cell": {"a": 13.212, "b": 3.594, "c": 8.53, "beta": 105.11}, "sites": [["Zr", "4i", 0.3338, 0, 0.6734], ["Ti", "2a", 0, 0, 0], ["S", "4i", 0.0252, 0, 0.2927], ["S", "4i", 0.3074, 0, 0.3625], ["S", "4i", 0.3699, 0, 0.9804]], "relaxed_in": "r²SCAN+rVV10", "starting_structure": "a calculated one from the Alexandria database"}, "ground_state": {"method": "r²SCAN+rVV10", "program": "dft", "energy_above_hull_meV_per_atom": 19, "band_gap_eV": 0.72, "magnetic_order": "none"}, "notes_on_the_results": {"notes": ["At their nearest, the two edges' k-points lie 0.25 Å⁻¹ apart.", "Spin–orbit coupling doesn't change the gap in r²SCAN on this structure, and so is taken not to change HSE06's."]}, "run_times": {"this_property": ["HSE06 single point with band energies (9 atoms, 96 k-points, bands at 5 k-points): 28 s on 16 vCPUs (AMD EPYC).", "r²SCAN single point, 2 runs (9 atoms): 7 s (60 k-points) and 14 s (225 k-points) on 4 vCPUs (AMD EPYC).", "r²SCAN single point with band energies (9 atoms, 120 k-points, bands at 206 k-points): 10 s on 16 vCPUs (AMD EPYC).", "r²SCAN single point with band energies (9 atoms, 120 k-points, bands at 28 k-points): 12 s on 4 vCPUs (AMD EPYC).", "r²SCAN+SOC single point with band energies (9 atoms, 96 k-points, with a search for the band edges over many further k-points): 18 s on 16 vCPUs (AMD EPYC).", "Together these used 17 vCPU-minutes.", "Of these, the runs added for a study of the band edges with spin–orbit coupling (methods run: r²SCAN, r²SCAN+SOC) used 9.7 vCPU-minutes.", "A calculation may also rest on runs that weren't added for it."]}}